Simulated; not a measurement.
{"formula": "Pd5In3", "space_group": "Pbam", "property": "surface energy and work function", "of": {"face": "(2 0 1)", "termination": "Pd2In, with PdIn at 0.30 Å beneath it as cut"}, "method": {"name": "r²SCAN on a slab", "program": "dft", "known_error": "In our r²SCAN tests, work functions were 0.2 eV too low on average and up to 0.7 (37 faces of 16 crystals), and five elements' mean surface energies within 21% of measurement; compounds' are untested."}, "notes": ["The surface stress is rough: in our test on one face of a metal, it went from 0.8 to 1.9 N/m with the mesh and the thickness.", "The cut breaks 24.6 Pd–In (2.69 to 2.97 Å), 14.1 Pd–Pd (2.83 to 3.01 Å) and 3.5 In–In (3.22 Å) bonds per nm², for the two new faces together.", "The slab is bare and stoichiometric. A learned potential (PET-OMat) chose its cut and starting positions, from which r²SCAN relaxed it. A reconstruction may have been missed, and no other thickness was tried."], "values": {"surface_energy_J_per_m2": 1.11, "work_function_eV": 4.58, "tensile_surface_stress_averaged_over_directions_N_per_m": 2.5, "outer_atoms_move_out_from_slab_middle_A": {"Pd": -0.15, "In": 0.06}}, "structure": {"cell": {"a": 5.656, "b": 11.147, "c": 4.243}, "sites": [["Pd", "2a", 0, 0, 0], ["Pd", "4g", 0.0684, 0.256, 0], ["Pd", "4h", 0.1984, 0.6093, 0.5], ["In", "2c", 0, 0.5, 0], ["In", "4h", 0.1779, 0.8572, 0.5]], "relaxed_in": "r²SCAN", "starting_structure": "a calculated one from the Materials Project", "slab": {"atoms": 80, "thickness_A": 11.8, "surface_cell": {"a": 10.2, "b": 11.15, "gamma": 90.0}}}, "ground_state": {"method": "r²SCAN", "program": "dft", "energy_above_hull_meV_per_atom": 0, "magnetic_order": "none"}, "run_times": {"this_property": ["The learned potential PET-OMat, first guess at the structure, which DFT may not use (16 atoms): 9 s on 4 vCPUs (AMD EPYC).", "The learned potential PET-OMat, screening and relaxations of candidate slabs, 3 runs (at most 112 atoms): from 46 s (1 face) to 2.7 min (14 faces) on 16 vCPUs (AMD EPYC), summing to 4.3 min.", "r²SCAN relaxation in a fixed cell, 4 runs (cell with vacuum): from 20 s (16 atoms, 63 k-points, 4 steps) to 2.7 min (80 atoms, 16 k-points, 4 steps) on 16 vCPUs (AMD EPYC), summing to 4.6 min.", "r²SCAN single point, 8 runs: from 22 s (16 atoms, 780 k-points) to 1.8 min (80 atoms, 30 k-points, cell with vacuum) on 16 vCPUs (AMD EPYC), summing to 6.0 min.", "Together these used 4.0 vCPU-hours.", "These runs were for 4 cuts of its faces together."]}}